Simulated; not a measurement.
{"formula": "In4Ga5Sn", "space_group": "P4/nmm", "property": "Bader charges", "method": {"name": "r²SCAN, with Bader's analysis of the density", "program": "our DFT code", "known_error": "In our tests on over 100 crystals, our DFT code's and VASP's mean charges of an element differed by 0.01 e in the median, and by about 0.3 e at most, in perchlorates, where our DFT code's match a calculation with all the electrons."}, "notes": ["Sites are numbered by element in the order of the structure's list, and are given only where an element's atoms differ by 0.05 e or more.", "A Bader charge is not an oxidation state: in a salt it's usually smaller, and in an alloy it also counts how the atoms share the space.", "Our own script averages the atoms' charges, and gives any maximum of the density on a bond between two like atoms of a non-metal or metalloid to those atoms.", "Electrons between the atoms, as in an electride, count as an atom's unless the density has a maximum there.", "The values leave out spin–orbit coupling.", "The remaining notes are on the crystal's structure and ground state.", "r²SCAN puts grey tin, the reference for Sn, about 0.1 eV per atom too far below white tin, the metal (against the real difference in Mehl et al., arXiv:2010.07168). So a metal's formation energy can be about 0.1 eV too high for each Sn atom, as our fit to measured intermetallics also finds, with a wide scatter. That changes its energy above the hull only where elemental Sn is a competing phase."], "structure": {"origin_choice": 2, "cell": {"a": 8.773, "c": 5.996}, "sites": [["In", "8i", 0.25, 0.512, 0.4709], ["Ga", "2c", 0.25, 0.25, 0.7612], ["Ga", "8j", 0.0948, 0.0948, 0.068], ["Sn", "2a", 0.75, 0.25, 0]], "relaxed_in": "r²SCAN", "starting_structure": "a calculated one from the Alexandria database"}, "values": {"mean_charges_e": {"In": 0.11, "Ga": -0.12, "Sn": 0.18}, "charges_of_unlike_sites_e": {"Ga1": -0.29, "Ga2": -0.08}, "mean_basin_volumes_Å3": {"In": 25.2, "Ga": 20.1, "Sn": 29.2}}, "ground_state": {"method": "r²SCAN", "program": "our DFT code", "energy_above_hull_meV_per_atom": 82, "magnetic_order": "none"}, "notes_on_the_results": {"notes": ["The remaining notes are on the crystal's structure and ground state.", "The crystal's relaxation began in space group Pmmn with 20 atoms in the primitive cell, and ended within 0.03 Å of the higher symmetry of space group P4/nmm."]}, "run_times": {"this_property": ["Our DFT code, r²SCAN single point with Bader charges (20 atoms, 192 k-points): 25 s on 16 vCPUs (Intel Xeon)."]}}